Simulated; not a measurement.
{"formula": "KIn2Sn2Br7", "space_group": "Imm2", "property": "Mössbauer parameters", "of": {"nucleus": "119Sn"}, "method": {"name": "r²SCAN+rVV10", "program": "dft", "known_error": "In our tests its isomer shifts missed 27 measured ones by 0.12 mm/s on average, and its splittings were typically a quarter off, and too large for tin(II)."}, "notes": ["The parameters are for atoms at rest. Velocities are for the γ ray of 23.87 keV. The splitting has the sign of eQVzz, for the excited level's tabulated quadrupole moment Q of −132 mb (Stone, IAEA, INDC(NDS)-0833, 2021).", "The isomer shift is against CaSnO₃ or SnO₂, from the density at the nucleus by a straight line that is fitted to the measured shifts of 27 sites. How well it ranks similar crystals hasn't been tested.", "Spin–orbit coupling is left out, which can move the gradients at and beside In and Sn. In our tests it moved some heavy elements' by next to nothing, and Bi's in Bi₂Se₃ by over half.", "The remaining notes are on the crystal's structure and ground state.", "The gap of a halide in r²SCAN+rVV10 is typically 25 to 35% too narrow, by our tests.", "With spin–orbit coupling a gap in r²SCAN+rVV10 is usually too narrow, so it needn't be nearer the real one than the gap without."], "structure": {"cell": {"a": 5.749, "b": 23.985, "c": 6.373}, "sites": [["K", "2a", 0, 0, 0], ["In", "4d", 0, 0.2917, 0.519], ["Sn", "4d", 0, 0.3849, 0.9097], ["Br", "2b", 0, 0.5, 0.7986], ["Br", "4d", 0, 0.1134, 0.3624], ["Br", "4d", 0, 0.2635, 0.0645], ["Br", "4d", 0, 0.415, 0.3182]], "relaxed_in": "r²SCAN+rVV10", "starting_structure": "a calculated one from the Alexandria database"}, "values": {"sites": {"Sn": {"isomer_shift_mm_per_s": 3.78, "quadrupole_splitting_mm_per_s": 0.75, "Vzz_1e21_V_per_m2": -8.37, "asymmetry": 0.72, "Vzz_axis": "at 12° to its shortest bond (to Br)"}}}, "ground_state": {"method": "r²SCAN+rVV10", "program": "dft", "energy_above_hull_meV_per_atom": 89, "magnetic_order": "none"}, "notes_on_the_results": {"notes": ["By Löwdin's projections, Sn's valence shell holds 1.83 s and 1.60 p electrons, of which the p orbital along the axis of Vzz holds 0.58 electrons, and the two across it 0.51 each on average. These counts move charge from anions to cations, so they compare only between sites with like neighbours, and to about 0.03 electron. In our tests an imbalance of under 0.2 electron followed the gradient poorly. In a few test crystals an s electron was worth about +3.6 mm/s of shift, and a p electron −0.4."]}, "run_times": {"this_property": ["r²SCAN+rVV10 single point with electric field gradients (12 atoms, 100 k-points): 65 s on 4 vCPUs (Intel Xeon).", "r²SCAN+rVV10 single point (12 atoms, 100 k-points): 88 s on 4 vCPUs (Intel Xeon).", "Together these used 10 vCPU-minutes."]}}